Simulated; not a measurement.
{"formula": "Hf9Ni11", "space_group": "I4/m", "property": "electric field gradients and quadrupole couplings", "method": {"name": "r²SCAN", "program": "our DFT code", "known_error": "In our tests on 74 crystals, 83 quadrupole couplings of various elements lay typically 10% from the measured ones, and within 25% four times in five, though small ones can be far off."}, "notes": ["The gradients are for atoms at rest. Vzz is the tensor's principal value of largest size. A coupling is the size of eQVzz/h, for the isotope's tabulated quadrupole moment Q (Stone, IAEA, INDC(NDS)-0833, 2021). A site's number counts its element's sites in the structure's order.", "Spin–orbit coupling is left out, which can move the gradients at and beside Hf. In our tests it moved some heavy elements' by next to nothing, and Bi's in Bi₂Se₃ by over half."], "caution": "Some of these results are doubtful; see the notes after them.", "structure": {"cell": {"a": 9.81, "c": 6.383}, "sites": [["Hf", "2a", 0, 0, 0], ["Hf", "8h", 0.0919, 0.3102, 0], ["Hf", "8h", 0.245, 0.5862, 0], ["Ni", "2b", 0, 0, 0.5], ["Ni", "4d", 0, 0.5, 0.25], ["Ni", "16i", 0.1169, 0.7774, 0.208]], "relaxed_in": "r²SCAN", "starting_structure": "a calculated one from the Materials Project"}, "values": {"sites": {"Hf1": {"Vzz_1e21_V_per_m2": 17.6, "asymmetry": 0.0, "Vzz_axis": "along c", "isotope": "177Hf", "quadrupole_coupling_size_MHz": 1435, "highest_NQR_line_MHz": 307}, "Hf2": {"Vzz_1e21_V_per_m2": 3.41, "asymmetry": 0.21, "Vzz_axis": "at right angles to c", "isotope": "177Hf", "quadrupole_coupling_size_MHz": 278, "highest_NQR_line_MHz": 59.3}, "Hf3": {"Vzz_1e21_V_per_m2": 6.56, "asymmetry": 0.92, "Vzz_axis": "at right angles to c", "isotope": "177Hf", "quadrupole_coupling_size_MHz": 534, "highest_NQR_line_MHz": 104}, "Ni1": {"Vzz_1e21_V_per_m2": -4.39, "asymmetry": 0.0, "isotope": "61Ni", "quadrupole_coupling_size_MHz": 17.2, "highest_NQR_line_MHz": 8.59}, "Ni2": {"Vzz_1e21_V_per_m2": 1.42, "asymmetry": 0.0, "isotope": "61Ni", "quadrupole_coupling_size_MHz": 5.55, "highest_NQR_line_MHz": 2.78}, "Ni3": {"Vzz_1e21_V_per_m2": -3.5, "asymmetry": 0.84, "isotope": "61Ni", "quadrupole_coupling_size_MHz": 13.7, "highest_NQR_line_MHz": 7.62}}}, "ground_state": {"method": "r²SCAN", "program": "our DFT code", "energy_above_hull_meV_per_atom": 76, "magnetic_order": "none"}, "notes_on_the_results": {"notes": ["The gradient at Ni1, Ni2 and Ni3 is less sure than the known error says. In our repeats of gradients over 0.3 × 10²¹ V/m² that passed our other checks, our DFT code's and VASP's sizes differed by over a quarter at 17 of 48 sites of Ni and 12 of 44 of Ir, against 4% of all others.", "At Ni1, Ni2 and Ni3, a coarser mesh of k-points may change the gradient by up to a quarter, or by 0.04 × 10²¹ V/m² where it is small.", "Where the asymmetry is near 1, Vzz's sign and axis say little."]}, "run_times": {"this_property": ["Our DFT code, r²SCAN single point with electric field gradients, 2 runs (20 atoms): 35 s (320 k-points) and 54 s (640 k-points) on 16 vCPUs (AMD EPYC)."]}}